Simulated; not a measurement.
{"formula": "MgAgP", "space_group": "F-43m", "property": "electronic permittivity and Born charges", "method": {"name": "HSE06 perturbation theory, with the ions held, on the structure from r²SCAN", "program": "dft", "known_error": "In our tests of HSE06 on 19 crystals without moments, the electronic permittivity was typically 2% from the measured one, and at worst 35% too low."}, "notes": ["The indices and the reflectance, at normal incidence, hold well below the gap and above the vibrations, and the polarisability is by Clausius and Mossotti's relation.", "The structure's stability wasn't tested in HSE06."], "caution": "Some of these results are doubtful; see the notes after them.", "structure": {"cell": {"a": 6.103}, "sites": [["Mg", "4a", 0, 0, 0], ["Ag", "4b", 0.5, 0.5, 0.5], ["P", "4c", 0.25, 0.25, 0.25]], "relaxed_in": "r²SCAN", "starting_structure": "a calculated one from the Alexandria database"}, "values": {"electronic_permittivity": 10.8, "refractive_index": 3.28, "principal_refractive_indices": [3.281, 3.281, 3.281], "birefringence": 0.0, "reflectance_below_the_gap": 0.284, "electronic_polarisability_Å3_per_formula_unit": 10.4, "electronic_permittivity_tensor": [[10.8, 0, 0], [0, 10.8, 0], [0, 0, 10.8]], "born_charges_e": [{"site": "Mg", "mean": 2.11}, {"site": "Ag", "mean": 1.14}, {"site": "P", "mean": -3.25}]}, "ground_state": {"method": "r²SCAN", "program": "dft", "energy_above_hull_meV_per_atom": 73, "magnetic_order": "none"}, "notes_on_the_results": {"notes": ["Where the gap without exact exchange is narrow or closed, as it is here, HSE06's electronic permittivity can be far off.", "The remaining notes are on the crystal's structure and ground state.", "In r²SCAN, a gap as narrow as this crystal's is often half the real one, or less."]}, "run_times": {"this_property": ["HSE06 single point (3 atoms, 5×5×5 k-mesh): 6 s on 16 vCPUs (Intel Xeon).", "HSE06 DFPT permittivity and Born charges with their ground state (3 atoms, 5×5×5 k-mesh, 8×8×8 non-uniform k-mesh for the field's response in a reduced basis, 3×3×3 k-mesh for the exact exchange in that response): 74 s on 16 vCPUs (Intel Xeon).", "Together these used 21 vCPU-minutes."]}}